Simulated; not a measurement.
{"material": "ScRu", "structure_type": "space group Pm-3m", "space_group": "Pm-3m (221)", "method": "Plane-wave PAW DFT, on a perfect, fully ordered crystal. r²SCAN, PBEsol and RPBE each relaxed it at 0 K within its space group, and searched its primitive cell for a lower electronic or magnetic state. Each keeps its own lattice. The main method is r²SCAN, whose lattice and moments any further method takes, with no such search. Spin–orbit coupling is left out unless it's named. Each film or square line is a flawless single crystal at 295 K, with the bulk's bands, and with walls that are assumed to scatter every electron diffusely. Grain boundaries, liners, surface states and confinement are left out, so the narrowest widths only show that model's limit. It's solved in the relaxation-time approximation, in which each state takes the transport time of the nearest patch of the Fermi surface in the bulk's full Boltzmann solution for scattering by phonons. A mean is over 192 evenly spread orientations, as for long grains in series.", "lab_check": "This model passed its lab check on elemental metals' films. With diffuse faces the main method differed from 16 measured rises in resistivity of thin single-crystal films, of 6 elemental metals and nearly all from one laboratory, by 39% on average (12 too low), where our limit for passing is 50%, and gave about half of the one magnet's. It differed from 12 less certain values by a factor of 1.5 on average. An earlier study of this model missed a stricter limit on more films. Lines are unchecked. No compound has a firm check.", "conventional_cell_by_method": {"r²SCAN": {"a_A": 3.1935}, "PBEsol": {"a_A": 3.1671}, "RPBE": {"a_A": 3.2384}}, "primitive_cell_in_r²SCAN": {"vectors_A": [[3.1935, 0.0, 0.0], [0.0, 3.1935, 0.0], [0.0, 0.0, 3.1935]], "fractional_sites": [["Sc", 0.0, 0.0, 0.0], ["Ru", 0.5, 0.5, 0.5]]}, "largest_difference_from_a_fuller_solution_on_the_Cartesian_axes_at_5_to_20_nm_percent": {"r²SCAN": 0.4, "PBEsol": 1.4, "RPBE": 1.4, "r²SCAN with spin–orbit coupling": 0.7}, "widths_nm": [2, 3, 4, 5, 7, 10, 15, 20, 30, 50], "mean_resistivity_uohm_cm": {"r²SCAN": {"bulk": 6.7, "film": [23.3, 18.2, 15.6, 13.9, 11.9, 10.3, 9.07, 8.44, 7.81, 7.34], "line": [42.2, 30.5, 24.6, 21.0, 16.9, 13.8, 11.3, 10.1, 8.89, 7.96]}, "PBEsol": {"bulk": 8.11, "film": [24.0, 19.2, 16.6, 15.0, 13.0, 11.5, 10.3, 9.74, 9.15, 8.71], "line": [41.7, 30.7, 25.1, 21.7, 17.8, 14.8, 12.5, 11.3, 10.2, 9.3]}, "RPBE": {"bulk": 8.56, "film": [25.6, 20.3, 17.6, 15.8, 13.8, 12.2, 10.9, 10.3, 9.65, 9.19], "line": [44.1, 32.4, 26.5, 22.9, 18.7, 15.6, 13.1, 11.9, 10.7, 9.81]}, "r²SCAN with spin–orbit coupling": {"bulk": 7.09, "film": [23.8, 18.7, 16.0, 14.3, 12.3, 10.7, 9.48, 8.84, 8.21, 7.73], "line": [43.0, 31.2, 25.2, 21.6, 17.4, 14.2, 11.7, 10.5, 9.3, 8.36]}}, "least_and_most_of_the_orientations_tried_in_r²SCAN_uohm_cm": {"film": {"5 nm": [10.2, 17.7], "10 nm": [8.54, 12.2], "20 nm": [7.62, 9.3]}, "line": {"5 nm": [14.5, 24.6], "10 nm": [10.6, 15.4], "20 nm": [8.58, 10.8]}}, "by_top_face_in_r²SCAN_uohm_cm": {"(001), with the current along [100]": {"film": {"5 nm": 10.2, "10 nm": 8.54, "20 nm": 7.62}, "line": {"5 nm": 14.5, "10 nm": 10.6, "20 nm": 8.58}}, "(001), with the current at right angles to [100]": {"film": {"5 nm": 10.2, "10 nm": 8.54, "20 nm": 7.62}, "line": {"5 nm": 14.5, "10 nm": 10.6, "20 nm": 8.58}}, "(110), with the current along [001]": {"film": {"5 nm": 11.1, "10 nm": 8.89, "20 nm": 7.75}, "line": {"5 nm": 14.7, "10 nm": 10.7, "20 nm": 8.67}}, "(110), with the current at right angles to [001]": {"film": {"5 nm": 17.7, "10 nm": 12.2, "20 nm": 9.3}, "line": {"5 nm": 21.3, "10 nm": 14.0, "20 nm": 10.2}}, "(111), with the current along [10-1]": {"film": {"5 nm": 15.8, "10 nm": 11.3, "20 nm": 8.86}, "line": {"5 nm": 21.6, "10 nm": 14.1, "20 nm": 10.3}}, "(111), with the current at right angles to [10-1]": {"film": {"5 nm": 15.8, "10 nm": 11.3, "20 nm": 8.86}, "line": {"5 nm": 22.2, "10 nm": 14.3, "20 nm": 10.3}}}, "mean_resistivity_of_a_10_nm_line": {"range_across_methods_as_percent_of_their_mean": 12.0, "over_copper's_in_the_same_functional": {"r²SCAN": 1.69, "PBEsol": 1.84, "RPBE": 1.79, "r²SCAN with spin–orbit coupling": 1.75}}, "mean_resistivity_of_a_5_nm_line": {"range_across_methods_as_percent_of_their_mean": 8.5, "over_copper's_in_the_same_functional": {"r²SCAN": 1.45, "PBEsol": 1.51, "RPBE": 1.48, "r²SCAN with spin–orbit coupling": 1.49}}, "run_times": ["r²SCAN relaxation of the crystal, with a search for lower electronic states, in the DFT code (2 atoms): 21 s on 32 vCPUs (Intel Xeon).", "PBEsol relaxation of the crystal, with a search for lower electronic states, in the DFT code (2 atoms): 17 s on 32 vCPUs (Intel Xeon).", "RPBE relaxation of the crystal, with a search for lower electronic states, in the DFT code (2 atoms): 35 s on 32 vCPUs (Intel Xeon).", "r²SCAN phonons and phonon-limited resistivity, in the DFT code (2 atoms): 102 s on 32 vCPUs (Intel Xeon).", "PBEsol phonons and phonon-limited resistivity, in the DFT code (2 atoms): 61 s on 32 vCPUs (AMD EPYC).", "RPBE phonons and phonon-limited resistivity, in the DFT code (2 atoms): 178 s on 32 vCPUs (Intel Xeon).", "r²SCAN with spin–orbit coupling phonons and phonon-limited resistivity, in the DFT code (2 atoms): 718 s on 32 vCPUs (Intel Xeon)."]}